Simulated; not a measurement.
{"formula": "Li3Au4Al", "space_group": "I4/mmm", "property": "Mössbauer parameters", "of": {"nucleus": "197Au"}, "method": {"name": "r²SCAN", "program": "dft", "known_error": "Those of linear gold(I) were 11 to 38% too small, and those of square-planar gold(III) up to 1.9 mm/s off, most of all where the measured one is near zero."}, "notes": ["Spin–orbit coupling is left out, which can move the gradients at and beside Au. In our tests it moved some heavy elements' by next to nothing, and Bi's in Bi₂Se₃ by over half.", "The line was fitted to shifts from −1.47 to +2.45 mm/s, so one outside that range may be further off."], "values": {"sites": {"Au": {"isomer_shift_mm_per_s": null, "quadrupole_splitting_mm_per_s": 0.98, "Vzz_1e21_V_per_m2": 9.08, "asymmetry": 0.32, "Vzz_axis": "at right angles to c"}}}, "structure": {"cell": {"a": 4.456, "c": 12.016}, "sites": [["Li", "2a", 0, 0, 0], ["Li", "4e", 0, 0, 0.2502], ["Au", "8g", 0, 0.5, 0.1253], ["Al", "2b", 0, 0, 0.5]], "relaxed_in": "r²SCAN", "starting_structure": "a calculated one from the Alexandria database"}, "ground_state": {"method": "r²SCAN", "program": "dft", "energy_above_hull_meV_per_atom": 3, "magnetic_order": "none"}, "notes_on_the_results": {"notes": ["The parameters are for atoms at rest. Velocities are for the γ ray of 77.3 keV. The splitting has the sign of eQVzz, for the ground level's tabulated quadrupole moment Q of +547 mb (Stone, IAEA, INDC(NDS)-0833, 2021).", "At Au the isomer shift comes out as +3.84 mm/s.", "At Au, a coarser mesh of k-points changes the quadrupole splitting by 0.05 mm/s.", "By Löwdin's projections in the DFT code, Au's d orbitals hold 9.76 electrons, and dxy + dx²−y² − (dxz + dyz)/2 − dz² is −0.05, with z along the axis of Vzz. These counts move charge from anions to cations, so they compare only between sites with like neighbours, and to about 0.03 electron. A positive imbalance makes Vzz more positive, but uneven p orbitals, which aren't counted, often outweigh it.", "The isomer shift is against a source in Pt, from the density at the nucleus by a straight line that is fitted to the measured shifts of 12 sites. It misses those by nearly a fifth of their range, so the shift isn't given as a value."]}, "run_times": {"this_property": ["r²SCAN single point with electric field gradients (8 atoms, 3,888 k-points): 97 s on 4 vCPUs (Intel Xeon).", "r²SCAN single point with electric field gradients on a coarser k-mesh as a check (8 atoms, 1,600 k-points): 24 s on 4 vCPUs (Intel Xeon).", "r²SCAN single point (8 atoms, 800 k-points): 8 s on 4 vCPUs (AMD EPYC).", "Together these used 8.6 vCPU-minutes."]}}